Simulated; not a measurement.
{"formula": "Ba3Zn3(TeO6)(PO4)2", "space_group": "P321", "property": "surface energy and band edges", "of": {"face": "(2 1 -3 0)", "terminations": ["BaO, with Zn (out of BaZnOP) at 0.44 Å, O (out of ZnO2) at 0.92 Å, BaO (out of BaO2) at 1.22 Å, OP at 1.47 Å and 2 O at 2.01 Å beneath it as cut", "O, with O (out of BaO2) at 0.54 Å, ZnO (out of ZnO2) at 0.79 Å, O at 0.96 Å, BaOP (out of BaZnOP) at 1.16 Å, Zn at 1.42 Å and O at 1.85 Å beneath it as cut"]}, "method": {"name": "r²SCAN on a slab", "program": "dft"}, "notes": ["The cut isn't flat, but goes round some atoms.", "The cut breaks 11.8 Ba–O (2.65 to 2.99 Å) and 5.0 Zn–O (2.04 Å) bonds per nm², for the two new faces together.", "The slab's two sides differ, so its energy and stress are their means, and any pair of numbers is in the order of the terminations.", "The slab is bare and stoichiometric. A learned potential (PET-OMat) chose its cut.", "The values leave out spin–orbit coupling.", "The remaining notes are on the crystal's structure and ground state.", "The gap in r²SCAN is typically 20 to 30% too narrow, by our tests."], "caution": "Some of these results are doubtful; see the notes after them.", "values": {"mean_surface_energy_J_per_m2": null, "ionisation_energy_eV": null, "electron_affinity_eV": null}, "structure": {"cell": {"a": 8.486, "c": 5.294}, "sites": [["Ba", "3e", 0.438, 0, 0], ["Zn", "3f", 0.7657, 0, 0.5], ["P", "2d", "1/3", "2/3", 0.535], ["Te", "1a", 0, 0, 0], ["O", "2d", "1/3", "2/3", 0.2463], ["O", "6g", 0.0982, 0.2164, 0.207], ["O", "6g", 0.1879, 0.7069, 0.645]], "relaxed_in": "r²SCAN", "starting_structure": "a measured one from the Crystallography Open Database", "slab": {"atoms": 138, "thickness_A": 16.7, "surface_cell": {"a": 5.29, "b": 22.45, "gamma": 90.0}}}, "ground_state": {"method": "r²SCAN", "program": "dft", "energy_above_hull_meV_per_atom": 0, "magnetic_order": "none"}, "notes_on_the_results": {"notes": ["As cut, the slab has an electric field inside, from a polar cut or from charge that passes between its sides, and it wasn't relaxed. Another termination of this face needn't have one. Such a field tilts a slab's levels, and makes its energy depend on its thickness. So its figures are unreliable, and none is given as a value."], "on_the_method": {"known_error": "None applies, since it gives no value."}}, "run_times": {"this_property": ["The learned potential PET-OMat, first guess at the structure, which DFT may not use (23 atoms): 15 s on 4 vCPUs (AMD EPYC).", "The learned potential PET-OMat, screening and relaxations of candidate slabs, 6 runs: from 10 s (at most 128 atoms) to 8.2 min (at most 128 atoms, 13 faces) on 16 vCPUs, summing to 22 min.", "r²SCAN relaxation in a fixed cell, 2 runs (8 k-points, cell with vacuum): 34 s (46 atoms, 6 steps) and 47 s (69 atoms, 5 steps) on 16 vCPUs (AMD EPYC).", "r²SCAN single point, 12 runs: from 23 s (46 atoms, 12 k-points, cell with vacuum) to 24 min (207 atoms, 22 k-points, cell with vacuum) on 16 vCPUs (AMD EPYC), summing to 64 min.", "r²SCAN single point, 6 runs: from 27 s (23 atoms, 36 k-points) to 44 s (46 atoms, 6 k-points, cell with vacuum) on 4 vCPUs (AMD EPYC), summing to 3.4 min.", "r²SCAN single point with band energies (69 atoms, 12 k-points, bands at 22 k-points, cell with vacuum): 79 s on 16 vCPUs (AMD EPYC).", "r²SCAN single point with band energies, 2 runs (23 atoms, bands at 1 k-point): 14 s (18 k-points) and 16 s (36 k-points) on 4 vCPUs (AMD EPYC).", "HSE06 single point with band energies (23 atoms, 18 k-points, bands at 1 k-point): 20 s on 16 vCPUs (AMD EPYC).", "HSE06 single point (46 atoms, 6 k-points, cell with vacuum): 72 s on 16 vCPUs (AMD EPYC).", "Together these used 24 vCPU-hours.", "These runs were for 5 cuts of its faces together."]}}